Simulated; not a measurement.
{"material": "amorphous Hf₈₅Y₁₅ oxide", "family": "amorphous high-κ oxides", "design": {"base": "Hf", "second": "Y", "second_percent": 15, "third": null, "third_percent": 0, "fourth": null, "fourth_percent": 0, "nitrogen": 0}, "nominal_atomic_percent": {"Hf": 29.06, "O": 65.81, "Y": 5.13}, "method": "One cell of this glass, which learned potentials quenched from the melt and DFT then relaxed. One cell's values scatter about the glass's. Springs kept the hot anions from pairing. So fast a quench leaves more disorder than a real glass has, and the composition may really crystallise or unmix. VASP then calculated the cells in r²SCAN+rVV10 at one k-point, without spin. A cell counts as relaxed if no force is over 0.15 eV/Å. A learned potential proposes how the ions follow a strain or a field, and directions in which it slides are pinned. That can leave one cell's modulus a fifth too high. The moduli are Voigt's averages, an upper bound. Neighbours are counted within 1.32 times the cation's usual distance to its three nearest anions, and their means are over the cations. The mean bond length averages each kind of bond's median. The formation energy is from the elements' crystals and molecules, whose runs had their own cutoff and k-meshes, with no correction. The electrons' responses are plain r²SCAN's. The spectrum is of independent electrons on a finer mesh, with the empty bands raised by HSE06's shift. Tauc's line is fitted where α is 30,000 to 200,000 per cm, and no gap is given where it ends well below the cells' lowest transitions. The index is at 633 nm, from ε∞ in a finite field, with that spectrum's dispersion.", "check_against_measurements": {"summary": "Against measurements on dense films and bulk glasses of oxides and oxynitrides, this method's mean error, and its root-mean-square error in a change, were: density 1% low and 5% (45 cases); Young's modulus 18% low and 21% (29 cases); index 1% high and 3% (34 cases); dielectric constant κ 3% low and 37% (76 cases); Tauc gap 13% low and 23% (31 cases, and 1 with no value). Over amorphous materials of all sorts, they were 1% high and 2% for 50 bond lengths, and 1% high and 13% for 53 coordination numbers. No formation energy or thermal conductivity was compared.", "properties": {"density": {"bar": "met", "least_change_taken_as_resolved": "12%"}, "Young's modulus": {"bar": "missed, with an error in a change of 21% (23% among films), against a bar of 11% and 64% for predicting no change", "least_change_taken_as_resolved": "26%"}, "refractive index": {"bar": "missed, with an error in a change of 4.1% among films, against a bar of 3.5% and 19% for predicting no change", "least_change_taken_as_resolved": "7%"}, "dielectric constant κ": {"bar": "missed, with an error in a change of 37% (45% among films), against a bar of 15% and 90% for predicting no change", "least_change_taken_as_resolved": "57%"}, "Tauc gap": {"bar": "missed, with an error in a change of 23%, against a bar of 9% and 39% for predicting no change", "least_change_taken_as_resolved": "26%"}, "mean bond length": {"bar": "missed, with an error in a change of 2.7% among films, against a bar of 2% and 22% for predicting no change", "least_change_taken_as_resolved": "4%"}, "mean coordination number": {"bar": "missed, with an error in a change of 13% (15% among films), against a bar of 10% and 69% for predicting no change", "least_change_taken_as_resolved": "17%"}}}, "atoms_in_the_cell": {"Hf": 29, "O": 67, "Y": 6}, "density_g_per_cm3": 8.763, "youngs_modulus_gpa": 148.605, "mean_coordination": 6.343, "mean_bond_length_angstrom": 2.137, "formation_energy_ev_per_atom": -3.767, "bulk_modulus_gpa": 138.217, "shear_modulus_gpa": 56.256, "failures": [], "structure_from_the_learned_potential": {"cubic_cell_side_angstrom": 10.873, "positions_angstrom": {"Hf": [[1.678, 1.95, 3.853], [5.615, 9.633, 1.155], [8.991, 9.602, 0.954], [7.082, 3.733, 4.998], [10.78, 7.58, 2.649], [9.991, 4.528, 2.006], [3.691, 4.373, 3.67], [2.573, 8.735, 9.754], [9.953, 1.077, 8.783], [2.534, 4.114, 0.037], [6.378, 4.559, 1.331], [4.585, 10.76, 4.191], [7.956, 4.053, 8.858], [1.898, 10.094, 2.119], [2.284, 7.798, 4.941], [4.568, 1.777, 1.565], [2.045, 0.328, 6.585], [3.455, 6.74, 1.492], [0.247, 6.537, 9.958], [7.543, 0.559, 6.622], [2.759, 1.145, 9.799], [7.761, 1.612, 2.433], [7.955, 9.344, 4.145], [9.98, 2.725, 5.382], [0.128, 1.82, 0.746], [7.514, 6.823, 6.855], [10.551, 5.85, 5.565], [2.075, 4.269, 7.175], [8.002, 6.823, 10.524]], "O": [[0.09, 4.123, 6.606], [7.138, 8.43, 0.504], [0.352, 10.851, 7.709], [1.926, 7.239, 0.105], [0.481, 3.84, 0.655], [6.383, 10.255, 5.334], [10.706, 6.269, 1.11], [5.434, 4.795, 4.608], [2.497, 2.094, 0.919], [6.702, 5.081, 10.162], [0.74, 0.854, 2.39], [7.065, 7.249, 8.756], [8.893, 9.967, 5.845], [1.954, 9.157, 6.414], [5.574, 7.271, 6.569], [4.571, 3.758, 1.873], [3.444, 6.396, 3.935], [9.895, 0.284, 10.772], [7.264, 3.676, 2.973], [4.025, 4.556, 7.425], [3.953, 5.575, 10.719], [9.312, 2.582, 1.559], [1.662, 6.178, 6.128], [0.883, 8.059, 8.79], [2.431, 3.671, 5.066], [0.697, 1.452, 5.518], [2.101, 10.38, 0.086], [0.058, 3.182, 3.568], [3.979, 7.947, 8.633], [9.573, 8.06, 10.443], [6.326, 2.209, 5.996], [9.062, 2.027, 7.093], [7.644, 7.451, 4.902], [8.736, 10.715, 2.846], [1.568, 4.969, 9.173], [7.324, 0.02, 0.848], [5.928, 0.264, 7.909], [10.52, 5.747, 3.555], [8.877, 2.554, 9.719], [8.252, 5.454, 1.293], [3.932, 10.548, 2.203], [0.859, 1.823, 9.712], [3.663, 2.108, 3.492], [3.061, 10.507, 8.456], [8.362, 10.803, 8.472], [4.097, 8.829, 4.9], [6.39, 2.864, 8.728], [6.463, 2.488, 0.828], [0.194, 7.923, 4.776], [0.096, 9.302, 1.601], [2.039, 8.133, 2.82], [8.328, 1.922, 4.503], [4.14, 8.447, 0.492], [9.34, 5.547, 9.45], [3.762, 2.88, 9.787], [6.064, 9.121, 3.069], [2.312, 10.785, 4.182], [9.572, 6.96, 6.91], [7.224, 4.875, 7.059], [8.904, 8.209, 2.624], [2.44, 2.187, 7.577], [5.891, 1.021, 3.001], [4.805, 0.446, 10.793], [5.399, 6.265, 2.08], [2.466, 5.008, 1.989], [8.937, 4.516, 5.171], [4.011, 0.532, 6.05]], "Y": [[10.638, 8.911, 6.948], [6.835, 1.077, 9.849], [4.973, 6.024, 8.733], [5.526, 7.154, 4.245], [4.746, 9.386, 7.135], [4.732, 2.377, 7.435]]}}, "structure_relaxed_by_dft": {"cubic_cell_side_angstrom": 10.872, "positions_angstrom": {"Hf": [[1.677, 1.958, 3.859], [5.62, 9.642, 1.16], [8.991, 9.597, 0.959], [7.072, 3.743, 5.008], [10.788, 7.58, 2.652], [10.003, 4.531, 2.005], [3.696, 4.377, 3.653], [2.57, 8.736, 9.748], [9.948, 1.071, 8.789], [2.546, 4.111, 0.03], [6.377, 4.546, 1.32], [4.581, 10.764, 4.196], [7.983, 4.038, 8.842], [1.9, 10.1, 2.119], [2.285, 7.787, 4.937], [4.558, 1.777, 1.55], [2.035, 0.331, 6.587], [3.454, 6.747, 1.484], [0.247, 6.541, 9.96], [7.537, 0.57, 6.616], [2.744, 1.137, 9.793], [7.75, 1.614, 2.441], [7.954, 9.346, 4.143], [9.972, 2.719, 5.382], [0.111, 1.823, 0.742], [7.516, 6.83, 6.859], [10.546, 5.844, 5.555], [2.068, 4.272, 7.178], [8.002, 6.819, 10.536]], "O": [[0.091, 4.111, 6.593], [7.136, 8.428, 0.511], [0.348, 10.843, 7.709], [1.917, 7.238, 0.108], [0.497, 3.834, 0.659], [6.382, 10.268, 5.332], [10.691, 6.271, 1.108], [5.43, 4.805, 4.604], [2.506, 2.088, 0.898], [6.717, 5.075, 10.158], [0.761, 0.874, 2.374], [7.072, 7.251, 8.764], [8.89, 9.973, 5.848], [1.956, 9.157, 6.403], [5.572, 7.274, 6.566], [4.558, 3.757, 1.844], [3.442, 6.396, 3.935], [9.89, 0.278, 10.768], [7.231, 3.655, 2.981], [4.022, 4.545, 7.429], [3.948, 5.586, 10.704], [9.311, 2.588, 1.579], [1.664, 6.167, 6.136], [0.883, 8.057, 8.784], [2.449, 3.663, 5.069], [0.685, 1.449, 5.519], [2.098, 10.378, 0.087], [0.057, 3.182, 3.579], [3.987, 7.943, 8.642], [9.578, 8.059, 10.456], [6.312, 2.217, 5.993], [9.054, 2.051, 7.114], [7.645, 7.455, 4.906], [8.736, 10.719, 2.852], [1.567, 4.964, 9.169], [7.33, 0.021, 0.857], [5.92, 0.273, 7.905], [10.541, 5.742, 3.547], [8.894, 2.557, 9.745], [8.25, 5.438, 1.306], [3.93, 10.55, 2.205], [0.85, 1.824, 9.705], [3.657, 2.125, 3.467], [3.051, 10.494, 8.456], [8.355, 10.8, 8.468], [4.094, 8.831, 4.886], [6.414, 2.862, 8.716], [6.465, 2.483, 0.826], [0.193, 7.903, 4.778], [0.091, 9.316, 1.62], [2.034, 8.13, 2.823], [8.313, 1.916, 4.519], [4.128, 8.458, 0.504], [9.342, 5.542, 9.457], [3.776, 2.865, 9.787], [6.072, 9.126, 3.073], [2.312, 10.8, 4.176], [9.57, 6.948, 6.912], [7.226, 4.879, 7.047], [8.905, 8.206, 2.629], [2.432, 2.18, 7.585], [5.882, 1.01, 2.987], [4.817, 0.431, 10.792], [5.393, 6.251, 2.073], [2.469, 5.012, 1.983], [8.939, 4.519, 5.156], [4.004, 0.532, 6.056]], "Y": [[10.64, 8.899, 6.944], [6.836, 1.079, 9.85], [4.986, 6.018, 8.721], [5.529, 7.155, 4.239], [4.744, 9.383, 7.131], [4.725, 2.372, 7.446]]}}, "run_times": ["melt and quench on the learned potential PET-MAD-S 1.6, 6 runs (97 to 102 atoms): 3,943 to 8,044 s each on 4 vCPUs (AMD EPYC, Intel Xeon).", "r²SCAN+rVV10 relaxation in VASP, 6 runs (97 to 102 atoms): 313 to 1,381 s each on 16 vCPUs (AMD EPYC, Intel Xeon).", "r²SCAN response to a field in VASP, 4 runs (97 to 102 atoms): 911 to 1,668 s each on 16 vCPUs (AMD EPYC).", "r²SCAN+rVV10 force constants in VASP, 4 runs (97 to 102 atoms): 541 to 764 s each on 16 vCPUs (AMD EPYC, Intel Xeon).", "r²SCAN+rVV10 elastic constants in VASP, 5 runs (97 to 102 atoms): 650 to 1,457 s each on 16 vCPUs (AMD EPYC, Intel Xeon).", "HSE06 levels in VASP, 4 runs (97 to 102 atoms): 176 to 384 s each on 16 vCPUs (AMD EPYC, Intel Xeon).", "r²SCAN optical spectrum in VASP, 4 runs (97 to 102 atoms): 570 to 704 s each on 16 vCPUs (AMD EPYC, Intel Xeon).", "r²SCAN+rVV10 elastic constants in VASP, with no result: 937 s on 16 vCPUs (AMD EPYC)."]}